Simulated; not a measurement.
{"formula": "BaMg3TiN4", "space_group": "Cm", "property": "point defect", "of": {"defect": "La on Ba's site"}, "method": {"name": "r²SCAN supercell at one k-point, searched from several starting structures in PBEsol, corrected for its size, and set against HSE06's band edges", "program": "VASP 6.6.1, with our DFT code for the band edges and the permittivity, and pydefect 0.10.1 for the correction"}, "notes": ["Charges from +1 to −3 were calculated, in a supercell of 72 atoms whose images lie 11.0 Å apart. There, at one mean-value k-point, away from Γ, VASP relaxed 18 defect structures with PBEsol, and then, with r²SCAN, the best at each charge that the defect held. A relaxation stops, often at its first step in the second functional, once it is predicted to gain under 4 meV more in the first or 8 meV in the second, and that gain is counted. One that runs out of steps may have up to 50 meV left. The size correction (after Kumagai and Oba) uses a static permittivity of 14.8 to 17.2 by axis.", "Each charge's spin was chosen at a k-point that splits degenerate levels, and in PBEsol unless another came close there, so a higher one may be the true one. Only the nearest neighbours are listed, so longer bonds may be left out. HSE06 often makes so wide a gap too narrow, by a few tenths of an eV or, in the widest, by over 2 eV, so levels may lie further from one edge or both than is given, and one just inside the true gap may be missed. The edges' error also passes into the formation energies of charged states, and of those with a shallow or localised carrier.", "The remaining notes are on the crystal's structure and ground state.", "The gap in r²SCAN is typically 20 to 30% too narrow, by our tests."], "caution": "Some of these results are doubtful; see the notes after them.", "values": {"host_band_gap_eV": 3.33, "stable_charges": [1, 0], "further_charges_may_be_stable": true, "transition_levels": [{"charges": "+1/0", "above_valence_band_eV": null, "below_conduction_band_eV": null}], "formation_energy_with_fermi_level_at_valence_band_top_eV": {"+1": -1.89, "0": null}, "formation_energy_with_fermi_level_in_mid_gap_eV": -0.22, "growth_for_these_energies": {"favours_the_defect": "most", "chemical_potentials_from_elements_at_0_K_eV": {"La": -0.93, "Ba": -0.06}, "in_equilibrium_with": ["solid Mg₃N₂ from the Materials Project", "solid BaMg₂ from the Materials Project", "solid LaN from our own calculations", "solid MgTiN₂ from the Materials Project"]}, "unpaired_electrons": {"+1": 0, "0": 1}}, "structure": {"cell": {"a": 11.807, "b": 3.516, "c": 8.434, "beta": 134.28}, "sites": [["Ba", "2a", 0, 0, 0], ["Mg", "2a", 0.1848, 0, 0.5553], ["Mg", "2a", 0.3748, 0, 0.1948], ["Mg", "2a", 0.651, 0, 0.8303], ["Ti", "2a", 0.8204, 0, 0.4572], ["N", "2a", 0.2541, 0, 0.8546], ["N", "2a", 0.4044, 0, 0.6183], ["N", "2a", 0.62, 0, 0.3696], ["N", "2a", 0.7781, 0, 0.1967]], "relaxed_in": "r²SCAN", "starting_structure": "a calculated one, made by putting other elements into a structure from the Materials Project or the Crystallography Open Database and relaxing it with the learned potential PET-OMat"}, "ground_state": {"method": "r²SCAN", "program": "our DFT code", "energy_above_hull_meV_per_atom": 0, "magnetic_order": "none"}, "notes_on_the_results": {"notes": ["Aligned by the mean electrostatic potential, HSE06's valence-band top lies 0.51 eV below r²SCAN's, and its conduction-band bottom 0.21 eV above r²SCAN's, whose gap is 2.61 eV with the supercell's settings. Unless it is said below, a deep level stays put while those edges move, so its depth changes by that edge's shift.", "At a charge of +1, it has 8 N at 2.54 to 3.17 Å, 7 Mg at 3.12 to 3.61 Å and 3 Ti at 3.47 to 3.55 Å, where Ba had 8 N at 2.84 to 3.11 Å, 7 Mg at 3.29 to 3.45 Å and 3 Ti at 3.45 Å. At a charge of −1, with two unpaired electrons and 32% of the atoms' spin on one La, it has 8 N at 2.82 to 3.16 Å, 8 Mg at 3.30 to 3.47 Å and 3 Ti at 3.33 to 3.53 Å, where Ba had 8 N at 2.84 to 3.11 Å, 8 Mg at 3.29 to 3.53 Å and 3 Ti at 3.45 Å. At a charge of 0 the defect has the localised electron. 31% of its orbital is on one La, with 37% in all on two Ti nearby. The La's 8 bonds to N, of 2.54 to 3.17 Å, change by between −0.15 and +0.19 Å. The La moves 0.19 Å relative to those neighbours.", "The following capture's numbers are only for information, and aren't settled, since the energy of one of its two charges isn't. At a charge of 0 the defect can capture a hole from the valence-band top, which frees 2.68 eV. The atoms then move, by 2.2 amu^½ Å in mass-weighted distance, and give 0.41 eV to phonons, so the emission peaks at 2.26 eV. Of that relaxation, 0.19 eV is the correction for the cell's size, mostly for the ions' polarisation beyond it. The motion and its forces are only those within the cell. By the forces that set off that motion, the phonons' mean energy is 55 meV, and so the Huang–Rhys factor is 7.5. That makes the band 0.36 eV wide at half its height in the cold, and 0.40 eV at 300 K. The two states' parabolas cross 3.1 eV up, which is the classical barrier to capture without light. Any error in HSE06's gap passes into these energies.", "Where La has a partly filled d or f shell, its levels are less sure, since r²SCAN misplaces such a shell. The spin isn't settled, since with no unpaired electrons the charge of −1 lies only about 0.03 eV higher than with two.", "At a charge of 0 the electron settles on La, whose empty 4f levels r²SCAN puts too low, so that charge's energy and levels aren't settled. At a charge of −1 the electron settles on La, whose empty 4f levels r²SCAN puts too low, so that charge's energy and levels aren't settled. Whether a charge more negative than 0 is stable isn't known, since that turns on an energy that this method can't give.", "These numbers aren't settled, and are only for information. With the Fermi level at the valence-band top, the formation energy came out at 0.79 eV at a charge of 0, 3.96 eV at −1, 7.80 eV at −2 and 11.47 eV at −3. A localised carrier's energy is from an orbital of the distorted cell without it, and moves with its band edge from r²SCAN to HSE06. Counted from the valence-band top, the runs put the level (+1/0) at 2.68 eV and the level (0/−1) at 3.17 eV.", "N₂ is taken as no richer than at 1000 K and 1 bar, and all else is at 0 K. With the Fermi level less than 1.89 eV above the valence-band top its energy is below zero, so it would form until it had pushed the Fermi level back."], "on_the_method": {"known_error": "Twenty donors' levels were 0.15 eV from measured ones on average, but the seven deeper than 0.1 eV were 0.4 off and the worst 1.4; formation energies were 0.5 eV off for Schottky and Frenkel pairs, nearly all in halides, and a like calculation of neutral oxygen vacancies was 0.8 eV off."}}, "run_times": {"this_property": ["Our DFT code, r²SCAN single point (9 atoms, 81 k-points): 16 s on 4 vCPUs (Intel Xeon).", "Our DFT code, HSE06 single point with band energies (9 atoms, 81 k-points, bands at 8 k-points): 83 s on 16 vCPUs (AMD EPYC).", "Our DFT code, r²SCAN single point with band energies (9 atoms, 192 k-points, bands at 4 k-points): 18 s on 4 vCPUs (Intel Xeon).", "Our DFT code, r²SCAN DFPT Γ-point phonons, permittivity and Born charges with their ground state (9 atoms, 144 k-points, further k-points of its own for the field's response): 22 s on 16 vCPUs (AMD EPYC).", "pydefect, finite-size charge corrections, 27 runs: 1 to 3 s each on 4 vCPUs, summing to 54 s.", "Its runs, timed or not, include those on the perfect crystal, and any on an element, but not those behind its hull of competing phases."]}}